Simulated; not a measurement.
{"formula": "HfVO4F", "space_group": "C2/m", "property": "spin–orbit splittings at the band edges", "method": {"name": "r²SCAN with spin–orbit coupling", "program": "dft", "known_error": "In our tests on 11 semiconductors with no atom heavier than tellurium, r²SCAN's split-off energies were typically 5% under the measured ones (in Carrier and Wei, arXiv:cond-mat/0403409), while its gaps are usually too narrow, and its spin splittings have had only one test against measurement (Sakano et al., arXiv:1205.3005)."}, "notes": ["The bands, and so the gap, were made self-consistent with spin–orbit coupling, with no atom moved.", "The crystal has an inversion, which with time reversal keeps every level twofold, so no band's spins are split.", "Coordinates of k are in the reciprocal axes of the conventional cell.", "The remaining notes are on the crystal's structure and ground state.", "In our tests on thirteen oxides of pentavalent V, the gap in r²SCAN was from 13% narrower than the measured one to 30% wider, and more often wider."], "values": {"r²SCAN_gap_without_the_coupling_eV": 3.15, "r²SCAN_gap_with_the_coupling_eV": 3.15, "valence_top_at": "near k = (0, 0.29, 0)", "conduction_bottom_at": "zone-boundary point k = (0, 0, 0.5)", "valence_spin_splitting_meV": 0, "valence_spin_splitting_coefficient_α_eV_Å": 0, "conduction_spin_splitting_meV": 0, "conduction_spin_splitting_coefficient_α_eV_Å": 0}, "structure": {"cell": {"a": 8.967, "b": 6.745, "c": 6.49, "beta": 108.62}, "sites": [["Hf", "4i", 0.2147, 0, 0.1036], ["V", "4i", 0.3473, 0, 0.7097], ["O", "4i", 0.2523, 0, 0.4434], ["O", "4i", 0.4573, 0, 0.2341], ["O", "8j", 0.2071, 0.3079, 0.1509], ["F", "4i", 0.0158, 0, 0.8301]], "relaxed_in": "r²SCAN", "starting_structure": "a calculated one from the Alexandria database"}, "ground_state": {"method": "r²SCAN", "program": "dft", "energy_above_hull_meV_per_atom": 10, "magnetic_order": "none"}, "notes_on_the_results": {"notes": ["Without the coupling, neither edge is a threefold level that lies clear of the other bands, so no split-off energy is given."]}, "run_times": {"this_property": ["r²SCAN+SOC single point with band energies (14 atoms, 48 k-points, with a search for the band edges over many further k-points): 12 s on 16 vCPUs (AMD EPYC)."]}}